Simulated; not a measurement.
{"formula": "C4H3AgN2O", "space_group": "P2_1/c", "property": "spin–orbit splittings at the band edges", "method": {"name": "r²SCAN with spin–orbit coupling", "program": "dft", "known_error": "In our tests on 11 semiconductors with no atom heavier than tellurium, r²SCAN's split-off energies were typically 5% under the measured ones (in Carrier and Wei, arXiv:cond-mat/0403409), while its gaps are usually too narrow, and its spin splittings have had only one test against measurement (Sakano et al., arXiv:1205.3005)."}, "notes": ["The bands, and so the gap, were made self-consistent with spin–orbit coupling, with no atom moved.", "The crystal has an inversion, which with time reversal keeps every level twofold, so no band's spins are split.", "Coordinates of k are in the reciprocal axes of the conventional cell.", "The remaining notes are on the crystal's structure and ground state.", "r²SCAN+rVV10 puts Cu's and Ag's filled d levels too high, so such a compound's gap is typically 0.6 to 1.1 eV too narrow, and can close."], "values": {"r²SCAN_gap_without_the_coupling_eV": 2.7, "r²SCAN_gap_with_the_coupling_eV": 2.69, "valence_top_at": "zone-boundary point k = (0.5, 0, 0)", "conduction_bottom_at": "zone-boundary point k = (0.5, 0.5, 0)", "valence_spin_splitting_meV": 0, "valence_spin_splitting_coefficient_α_eV_Å": 0, "conduction_spin_splitting_meV": 0, "conduction_spin_splitting_coefficient_α_eV_Å": 0}, "structure": {"cell": {"a": 7.391, "b": 5.295, "c": 12.61, "beta": 119.17}, "sites": [["Ag", "4e", 0.1308, 0.238, 0.0452], ["C", "4e", 0.1667, 0.1968, 0.8058], ["C", "4e", 0.2745, 0.6591, 0.4314], ["C", "4e", 0.3331, 0.6129, 0.2609], ["C", "4e", 0.3652, 0.7463, 0.361], ["O", "4e", 0.2679, 0.7156, 0.0138], ["N", "4e", 0.1869, 0.0796, 0.9039], ["N", "4e", 0.2254, 0.1085, 0.7282], ["H", "4e", 0.0955, 0.1185, 0.2873], ["H", "4e", 0.3883, 0.6806, 0.2008], ["H", "4e", 0.4536, 0.5795, 0.8866]], "relaxed_in": "r²SCAN+rVV10", "starting_structure": "a measured one from the Crystallography Open Database"}, "ground_state": {"method": "r²SCAN+rVV10", "program": "dft", "energy_above_hull_meV_per_atom": 249, "magnetic_order": "none"}, "notes_on_the_results": {"notes": ["Without the coupling, neither edge is a threefold level that lies clear of the other bands, so no split-off energy is given.", "The remaining notes are on the crystal's structure and ground state.", "Its volume ends 6% smaller than in the measured structure from which it began. The calculation leaves out thermal and zero-point expansion."]}, "run_times": {"this_property": ["r²SCAN single point (44 atoms, 24 k-points): 26 s on 4 vCPUs (AMD EPYC).", "r²SCAN single point (44 atoms, 105 k-points): 19 s on 16 vCPUs (AMD EPYC).", "r²SCAN single point with band energies, 3 runs (44 atoms, 24 k-points): from 6 s (bands at 11 k-points) to 25 s (bands at 78 k-points) on 16 vCPUs (AMD EPYC), summing to 50 s.", "r²SCAN+SOC single point with band energies (44 atoms, 24 k-points, with a search for the band edges over many further k-points): 27 s on 16 vCPUs (AMD EPYC).", "Together these used 27 vCPU-minutes."]}}